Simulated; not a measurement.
{"formula": "Li8PuS6", "space_group": "R-3", "property": "band gap", "method": {"name": "HSE06, without phonons or spin–orbit coupling", "program": "dft", "known_error": "We have no test on such magnets, and in our tests on four magnetic dioxides of actinides HSE06 missed the measured gap by 0.3 eV on average."}, "notes": ["The least direct gap is taken within one spin.", "Spin–orbit coupling, which is left out, splits a partly filled f shell, and may change this gap markedly.", "Coordinates of k are in the reciprocal axes of the conventional cell.", "The remaining notes are on the crystal's structure and ground state.", "A partly filled 5f shell has several states in r²SCAN, and a calculation can end in one that is up to 0.1 eV per atom above the lowest, with another gap and another ranking of the magnetic orders.", "r²SCAN puts the filled 5f levels of plutonium too high and the empty ones too low, so the real gap may be much wider than r²SCAN's.", "r²SCAN can choose the wrong magnetic order, or give one to a crystal that really has none."], "caution": "The crystal's structure or ground state is in some doubt; see the notes after the results.", "values": {"band_gap_eV": 2.12, "gap_type": "indirect", "valence_top_at": "Γ", "conduction_bottom_at": "zone-boundary point k = (0.5, 0, 0.5)", "least_direct_gap_eV": 2.2, "least_direct_gap_at": "zone-boundary point k = (0.5, 0, 0.5)", "band_gap_with_spin_orbit_eV": null}, "structure": {"cell": {"a": 6.839, "c": 19.157}, "sites": [["Li", "6c", 0, 0, 0.3379], ["Li", "18f", 0.0092, 0.3528, 0.8773], ["Pu", "3a", 0, 0, 0], ["S", "18f", 0.0061, 0.3255, 0.081]], "relaxed_in": "r²SCAN", "starting_structure": "a calculated one from the Alexandria database"}, "ground_state": {"method": "r²SCAN", "program": "dft", "energy_above_hull_meV_per_atom": 6, "band_gap_eV": 0.83, "band_gap_with_spin_orbit_eV": 0.79, "magnetic_order": "ferromagnetic", "kind_of_order_is_decided_in_this_method": false}, "notes_on_the_results": {"notes": ["Both edges belong to the majority spin.", "HSE06 with spin–orbit coupling isn't set up here for magnets. The change that the coupling makes in r²SCAN would leave a gap of 2.08 eV, but what it does to this partly filled shell there needn't hold in HSE06.", "The remaining notes are on the crystal's structure and ground state.", "The ground state's moments on plutonium are the spins alone, without the orbital moments that spin–orbit coupling brings. The real moments on plutonium, and their order, may be quite different, or they may vanish.", "The magnetic order is undecided, since the lowest states are too close to rank with confidence.", "The gap depends on the order: in r²SCAN and on the same k-points, another state, with opposed spins and no net moment, has a gap that is 0.12 eV wider.", "A distortion to a lower symmetry strains the crystal by up to 0.4% and shifts atoms by up to 0.01 Å, which is averaged out in the structure that is given."]}, "run_times": {"this_property": ["HSE06 single point with band energies, 2 runs (15 atoms, 3×3×3 k-mesh, bands at 7 k-points, spin-polarised): 7.3 to 11 min each on 16 vCPUs (Intel Xeon).", "PBEsol+U single point, 2 runs (15 atoms, 12 k-points, spin-polarised): 4 to 31 s each on 4 vCPUs (AMD EPYC).", "PBEsol+U search for the lowest filling of the orbitals (15 atoms, 12 k-points, spin-polarised, light settings): 43 s on 4 vCPUs (AMD EPYC).", "Together these used 4.8 vCPU-hours."]}}